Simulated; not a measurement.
{"formula": "NH4InCl3", "space_group": "P1", "property": "orbital make-up of the electronic states", "method": {"name": "r²SCAN+rVV10, with Löwdin's projections of the states", "program": "our DFT code", "known_error": "In our tests on 61 crystals, our DFT code and VASP agreed within 0.05 eV on a centre and 1 point on a share nine times in ten, but another choice of orbitals often changes a share by 10 to 60% of itself, and typically moves a centre by 0.1 eV, or by 0.3 for an early metal's d and 0.7 for a metal's p."}, "notes": ["Our DFT code projects the states on free atoms' orbitals, made orthogonal by Löwdin's method, and our own script averages over energy, so counts and shares are approximate.", "A shell's centre is the mean energy of the middle 80% of its filled states, over all its element's atoms, and its marks are the means around their 10% and 90% points. Its count includes its share of the bonds, so a formally empty shell has one too.", "What a shell has below the lowest energy that is counted, as in the 2s bands of N, O and F, is left out, so its count can be short.", "Energies are from the valence-band top, and states are counted down to −12 eV, or −17 for In 5s. A shell may have gaps between its marks, so its centre is a mean and needn't be a level. Weight in a distant band can pull a mark far out, and the centre too.", "The shares of the highest filled and the lowest empty state are means over any states that are degenerate with them. Those within 0.3 eV can differ, since a flatter band nearby can outweigh that state.", "The rest of the states lies in shells that aren't named, such as most elements' outer s, or in no orbital, as between the atoms.", "These states are calculated without spin–orbit coupling, which would split In 5p.", "The remaining notes are on the crystal's structure and ground state.", "The gap in r²SCAN+rVV10 is typically 20 to 30% too narrow, by our tests."], "caution": "The crystal's structure or ground state is in some doubt; see the notes after the results.", "values": {"filled_shells": {"N 2p": {"electrons_per_atom": 4.2, "centre_eV": -8.58, "lower_mark_eV": -8.8, "upper_mark_eV": -7.9}, "H 1s": {"electrons_per_atom": 0.5, "centre_eV": -8.58, "lower_mark_eV": -8.8, "upper_mark_eV": -7.7}, "In 5s": {"electrons_per_atom": 1.4, "centre_eV": -3.04, "lower_mark_eV": -8.8, "upper_mark_eV": -0.1}, "In 5p": {"electrons_per_atom": 0.7, "centre_eV": -3.23, "lower_mark_eV": -4.0, "upper_mark_eV": -2.0}, "Cl 3p": {"electrons_per_atom": 5.5, "centre_eV": -2.39, "lower_mark_eV": -4.0, "upper_mark_eV": -1.5}}, "shares_within_0.3_eV_of_the_valence_band_top_percent": {"In 5s": 51, "Cl 3p": 44, "In 5p": 2, "the rest": 1}, "shares_within_0.3_eV_of_the_conduction_band_bottom_percent": {"In 5s": 50, "Cl 3p": 32, "In 5p": 4, "H 1s": 2, "the rest": 11}, "shares_of_the_highest_filled_state_percent": {"In 5s": 49, "Cl 3p": 49, "In 5p": 1, "the rest": 1}, "shares_of_the_lowest_empty_state_percent": {"In 5s": 51, "Cl 3p": 31, "H 1s": 4, "In 5p": 1, "the rest": 13}}, "structure": {"cell": {"a": 7.134, "b": 7.678, "c": 11.5, "alpha": 95.94, "beta": 85.92, "gamma": 92.36}, "sites": [["N", "1a", 0, 0, 0], ["N", "1a", 0.0365, 0.5562, 0.3283], ["N", "1a", 0.4784, 0.2496, 0.4892], ["N", "1a", 0.4495, 0.6008, 0.8248], ["H", "1a", 0.0625, 0.8837, 1.0076], ["H", "1a", 0.0842, 0.4345, 0.2984], ["H", "1a", 0.0683, 0.0649, 0.9347], ["H", "1a", 0.0092, 0.0758, 0.0785], ["H", "1a", 0.1488, 0.6415, 0.3452], ["H", "1a", 0.4101, 0.3656, 0.5068], ["H", "1a", 0.4047, 0.6542, 0.7538], ["H", "1a", 0.3806, 0.6533, 0.9013], ["H", "1a", 0.3843, 1.1487, 0.4674], ["H", "1a", 0.4176, 0.4688, 0.8126], ["H", "1a", 0.5775, 0.2566, 0.4205], ["H", "1a", 0.5437, 0.2269, 0.5631], ["H", "1a", 0.5925, 0.6217, 0.8302], ["H", "1a", 0.8608, -0.0242, -0.017], ["H", "1a", 0.9608, 0.6036, 0.2662], ["H", "1a", 0.9507, 0.5483, 0.4036], ["In", "1a", 0.4809, 0.9273, 0.1789], ["In", "1a", 0.5586, 0.367, 0.0549], ["In", "1a", 0.9595, 0.9172, 0.6501], ["In", "1a", 0.9574, 0.4096, 0.6709], ["Cl", "1a", 0.0047, 0.1999, 0.4895], ["Cl", "1a", 0.1766, 0.2419, 0.7834], ["Cl", "1a", 0.2562, 0.1892, 0.1944], ["Cl", "1a", 0.2323, 0.5927, 0.5919], ["Cl", "1a", 0.2485, 0.6955, 0.0942], ["Cl", "1a", 0.3765, 0.8621, 0.3789], ["Cl", "1a", 0.5524, -0.0194, -0.0341], ["Cl", "1a", 0.7223, 0.1832, 0.2308], ["Cl", "1a", 0.6798, 0.2226, 0.7342], ["Cl", "1a", 0.7429, 0.7181, 0.1658], ["Cl", "1a", 0.7416, 0.5844, 0.5596], ["Cl", "1a", 0.9077, 0.6275, 0.8467]], "relaxed_in": "r²SCAN+rVV10", "starting_structure": "a calculated one from the Alexandria database"}, "ground_state": {"method": "r²SCAN+rVV10", "program": "our DFT code", "energy_above_hull_meV_per_atom": 17, "magnetic_order": "none"}, "notes_on_the_results": {"notes": ["The remaining notes are on the crystal's structure and ground state.", "The crystal's relaxation moved far from the starting structure."]}, "run_times": {"this_property": ["Our DFT code, r²SCAN+rVV10 single point with density of states (36 atoms, 48 k-points, 320-point k-mesh for the density of states): 4.1 min on 16 vCPUs (Intel Xeon)."]}}